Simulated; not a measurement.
{"material": "amorphous Sn₆₀Ga₃₁W₉ oxide", "family": "amorphous oxide semiconductors", "design": {"base": "Sn", "second": "Ga", "second_percent": 31, "third": "W", "third_percent": 9, "fourth": null, "fourth_percent": 0}, "nominal_atomic_percent": {"Ga": 10.56, "O": 65.93, "Sn": 20.44, "W": 3.07}, "method": "One cell of this glass, which learned potentials quenched from the melt and DFT then relaxed. One cell's values scatter about the glass's. Springs kept the hot anions from pairing. So fast a quench leaves more disorder than a real glass has, and the composition may really crystallise or unmix. VASP then calculated the cells in r²SCAN+rVV10 at one k-point, without spin. A cell counts as relaxed if no force is over 0.15 eV/Å. A learned potential proposes how the ions follow a strain or a field, and directions in which it slides are pinned. That can leave one cell's modulus a fifth too high. The moduli are Voigt's averages, an upper bound. Neighbours are counted within 1.32 times the cation's usual distance to its three nearest anions, and their means are over the cations. The mean bond length averages each kind of bond's median. The formation energy is from the elements' crystals and molecules, whose runs had their own cutoff and k-meshes, with no correction. The electrons' responses are plain r²SCAN's. ε∞ is from our DFT code, by perturbation theory on a 3×3×3 mesh, with the cells as VASP had relaxed them. The ions' part of κ is VASP's, with Born charges from a finite field at one k-point. The spectrum is VASP's, of independent electrons on a 3×3×3 mesh, with the empty bands raised by HSE06's shift. Tauc's line is fitted where α is 30,000 to 200,000 per cm, and no gap is given where it ends well below the cells' lowest transitions. The index is at 633 nm, from our DFT code's ε∞, with that spectrum's dispersion.", "check_against_measurements": {"summary": "Against measurements on dense films and bulk glasses of oxides and oxynitrides, this method's mean error, and its root-mean-square error in a change, were: density 1% low and 5% (45 cases); Young's modulus 18% low and 21% (29 cases); index 1% high and 3% (34 cases); dielectric constant κ 3% low and 37% (76 cases); Tauc gap 13% low and 23% (31 cases, and 1 with no value). Over amorphous materials of all sorts, they were 1% high and 2% for 50 bond lengths, and 1% high and 13% for 53 coordination numbers. No formation energy or thermal conductivity was compared. Those cases had ε∞ from VASP's finite field at one k-point, so the index and κ with our DFT code's ε∞ haven't been compared with measurements.", "properties": {"density": {"bar": "met", "least_change_taken_as_resolved": "12%"}, "Young's modulus": {"bar": "missed, with an error in a change of 21% (23% among films), against a bar of 11% and 64% for predicting no change", "least_change_taken_as_resolved": "26%"}, "refractive index": {"bar": "missed, with an error in a change of 4.1% among films, against a bar of 3.5% and 19% for predicting no change", "least_change_taken_as_resolved": "7%"}, "dielectric constant κ": {"bar": "missed, with an error in a change of 37% (45% among films), against a bar of 15% and 90% for predicting no change", "least_change_taken_as_resolved": "57%"}, "mean bond length": {"bar": "missed, with an error in a change of 2.7% among films, against a bar of 2% and 22% for predicting no change", "least_change_taken_as_resolved": "4%"}, "mean coordination number": {"bar": "missed, with an error in a change of 13% (15% among films), against a bar of 10% and 69% for predicting no change", "least_change_taken_as_resolved": "17%"}}}, "atoms_in_the_cell": {"Ga": 10, "O": 64, "Sn": 20, "W": 3}, "density_g_per_cm3": 6.392, "youngs_modulus_gpa": 127.768, "mean_coordination": 5.515, "mean_bond_length_angstrom": 2.013, "formation_energy_ev_per_atom": -1.851, "static_dielectric_constant": 15.049, "refractive_index": 2.115, "tauc_gap_ev": 3.019, "bulk_modulus_gpa": 111.783, "shear_modulus_gpa": 48.785, "electronic_dielectric_constant": 4.267, "hse06_gap_between_levels_at_gamma_ev": 2.573, "failures": [], "structure_from_the_learned_potential": {"cubic_cell_side_angstrom": 10.661, "positions_angstrom": {"Ga": [[8.526, 4.29, 8.523], [7.635, 1.843, 3.035], [4.566, 2.486, 4.349], [1.876, 8.305, 4.502], [4.018, 9.245, 6.448], [6.975, 10.538, 4.909], [6.155, 9.948, 9.666], [9.424, 2.667, 5.656], [10.143, 3.621, 1.826], [0.549, 5.413, 6.809]], "O": [[7.817, 6.871, 7.104], [10.138, 4.082, 0.108], [2.153, 6.404, 4.398], [5.673, 4.975, 1.057], [10.481, 1.338, 6.309], [1.665, 1.792, 0.265], [5.355, 9.958, 2.276], [9.045, 2.188, 1.709], [3.449, 1.868, 5.821], [1.808, 0.708, 4.236], [0.961, 7.07, 8.554], [5.565, 5.488, 6.415], [5.514, 10.38, 6.091], [3.612, 7.914, 2.069], [1.077, 8.625, 2.808], [0.45, 9.522, 10.524], [6.837, 8.264, 9.479], [4.533, 2.927, 8.477], [6.723, 0.484, 8.326], [8.366, 9.485, 5.901], [8.416, 3.898, 6.73], [10.291, 4.756, 8.303], [3.464, 0.034, 7.54], [7.462, 2.98, 9.485], [10.309, 6.883, 6.147], [4.959, 6.415, 3.767], [9.333, 7.699, 3.773], [6.042, 1.281, 3.866], [0.95, 10.273, 7.797], [9.258, 6.748, 10.452], [6.631, 1.876, 1.328], [4.718, 0.153, 10.255], [5.932, 4.013, 3.554], [7.754, 10.318, 0.029], [7.153, 5.313, 9.153], [0.166, 0.42, 2.204], [0.376, 9.39, 5.134], [1.116, 2.968, 2.651], [2.209, 4.924, 9.711], [6.352, 7.395, 2.082], [7.51, 5.857, 4.384], [7.914, 1.365, 6.054], [4.529, 7.768, 7.502], [2.275, 8.32, 6.419], [9.538, 1.169, 9.182], [9.212, 8.682, 1.557], [0.899, 6.729, 0.991], [4.299, 2.94, 0.329], [8.331, 0.121, 3.52], [4.722, 5.758, 9.178], [3.779, 8.808, 4.519], [2.733, 10.484, 1.592], [8.112, 5.412, 1.938], [5.646, 2.846, 5.935], [6.471, 8.618, 4.405], [2.528, 5.538, 6.978], [1.651, 2.052, 8.338], [8.424, 3.152, 4.166], [3.336, 4.079, 4.378], [10.481, 5.122, 2.887], [0.401, 4.011, 5.549], [3.664, 1.9, 2.74], [3.079, 8.133, 10.024], [9.356, 9.132, 8.3]], "Sn": [[1.81, 1.008, 6.522], [1.98, 8.518, 0.954], [6.196, 6.795, 8.157], [0.316, 5.691, 9.981], [8.086, 7.553, 5.316], [0.351, 8.487, 7.097], [8.918, 8.7, 10.224], [8.639, 0.192, 7.429], [2.792, 3.009, 9.663], [5.049, 1.365, 7.201], [6.951, 4.232, 5.409], [4.798, 1.057, 1.325], [0.792, 0.573, 9.56], [3.023, 6.72, 8.648], [9.671, 6.768, 1.972], [8.183, 1.594, 0.016], [3.871, 5.742, 5.4], [9.937, 9.61, 3.364], [1.438, 4.557, 3.934], [5.681, 4.055, 9.878]], "W": [[1.787, 1.116, 2.532], [5.037, 8.395, 3.067], [6.4, 5.57, 2.562]]}}, "structure_relaxed_by_dft": {"cubic_cell_side_angstrom": 10.648, "positions_angstrom": {"Ga": [[8.521, 4.28, 8.526], [7.615, 1.846, 3.025], [4.562, 2.485, 4.348], [1.875, 8.294, 4.493], [4.012, 9.235, 6.439], [6.969, 10.529, 4.906], [6.14, 9.934, 9.648], [9.418, 2.67, 5.646], [10.107, 3.617, 1.843], [0.548, 5.397, 6.797]], "O": [[7.81, 6.849, 7.097], [10.122, 4.075, 0.114], [2.151, 6.394, 4.382], [5.67, 4.965, 1.059], [10.461, 1.331, 6.319], [1.657, 1.793, 0.283], [5.357, 9.955, 2.268], [9.029, 2.171, 1.7], [3.441, 1.881, 5.823], [1.798, 0.72, 4.242], [0.958, 7.062, 8.539], [5.563, 5.487, 6.397], [5.508, 10.369, 6.092], [3.621, 7.898, 2.047], [1.078, 8.612, 2.802], [0.451, 9.501, 10.512], [6.826, 8.243, 9.467], [4.529, 2.923, 8.478], [6.73, 0.489, 8.317], [8.367, 9.471, 5.904], [8.416, 3.906, 6.72], [10.293, 4.737, 8.297], [3.458, 0.038, 7.544], [7.438, 2.968, 9.468], [10.288, 6.872, 6.136], [4.948, 6.397, 3.75], [9.327, 7.689, 3.768], [6.021, 1.276, 3.858], [0.953, 10.256, 7.796], [9.247, 6.738, 10.429], [6.607, 1.882, 1.314], [4.698, 0.169, 10.224], [5.927, 3.997, 3.548], [7.737, 10.303, 0.034], [7.147, 5.311, 9.157], [0.159, 0.411, 2.193], [0.38, 9.387, 5.134], [1.11, 2.964, 2.653], [2.205, 4.924, 9.705], [6.363, 7.39, 2.081], [7.498, 5.856, 4.368], [7.902, 1.373, 6.038], [4.529, 7.752, 7.486], [2.275, 8.293, 6.421], [9.532, 1.173, 9.178], [9.191, 8.674, 1.556], [0.898, 6.723, 0.992], [4.277, 2.945, 0.343], [8.319, 0.125, 3.516], [4.707, 5.743, 9.164], [3.779, 8.794, 4.506], [2.731, 10.469, 1.582], [8.114, 5.402, 1.92], [5.65, 2.846, 5.94], [6.464, 8.606, 4.405], [2.524, 5.521, 6.965], [1.647, 2.051, 8.332], [8.427, 3.162, 4.142], [3.339, 4.076, 4.369], [10.469, 5.123, 2.899], [0.405, 3.984, 5.539], [3.645, 1.9, 2.736], [3.081, 8.129, 9.997], [9.346, 9.13, 8.299]], "Sn": [[1.809, 1.001, 6.517], [1.989, 8.511, 0.949], [6.187, 6.778, 8.15], [0.317, 5.686, 9.97], [8.091, 7.542, 5.316], [0.346, 8.475, 7.093], [8.897, 8.686, 10.215], [8.649, 0.208, 7.414], [2.778, 3.011, 9.659], [5.049, 1.369, 7.204], [6.948, 4.232, 5.405], [4.776, 1.059, 1.318], [0.794, 0.569, 9.561], [3.017, 6.717, 8.623], [9.663, 6.759, 1.969], [8.163, 1.59, 0.01], [3.867, 5.742, 5.387], [9.923, 9.597, 3.358], [1.442, 4.547, 3.924], [5.668, 4.051, 9.874]], "W": [[1.781, 1.118, 2.526], [5.043, 8.385, 3.056], [6.402, 5.56, 2.567]]}}, "run_times": ["r²SCAN response to a field in our DFT code, 4 runs (97 to 102 atoms): 26 to 35 s each on one H100."]}